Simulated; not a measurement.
{"formula": "Ni14AlSi", "space_group": "P4/mmm", "property": "plasma frequency and Fermi velocity", "method": {"name": "r²SCAN", "program": "The DFT code and BoltzTraP2 26.3.1", "known_error": "In our tests on 28 metals, its plasma frequencies missed the measured ones by 13% in the median and were mostly too high, most of all in the magnets Fe and FeSn, at 1.7 and 2.6 times the measured."}, "notes": ["BoltzTraP2 interpolated the bands from 5130 irreducible k-points. The sums over the Fermi surface are at 300 K, without spin–orbit coupling. The plasma frequency is Drude's, unscreened. All electrons are taken to have one mean free path λ, which isn't calculated. Correlations that make electrons heavier are left out.", "These are the figures of the magnetic order that is given, and can change much with that order.", "The remaining notes are on the crystal's structure and ground state.", "r²SCAN can give a metal moments that are too large, or that the real one lacks, and can choose the wrong order."], "structure": {"cell": {"a": 4.945, "c": 6.954}, "sites": [["Ni", "1a", 0, 0, 0], ["Ni", "1c", 0.5, 0.5, 0], ["Ni", "2e", 0, 0.5, 0.5], ["Ni", "2f", 0, 0.5, 0], ["Ni", "8r", 0.2524, 0.2524, 0.2487], ["Al", "1b", 0, 0, 0.5], ["Si", "1d", 0.5, 0.5, 0.5]], "relaxed_in": "r²SCAN", "starting_structure": "a calculated one from the Alexandria database"}, "values": {"plasma_frequency_eV": 4.2, "rms_fermi_velocity_1e5_m_per_s": 2.45, "resistivity_times_mean_free_path_1e-16_ohm_m2": 9.96, "lowest_plasma_frequency_eV": 3.78, "highest_plasma_frequency_eV": 4.4, "resistivity_times_mean_free_path_along_best_axis_1e-16_ohm_m2": 9.24, "resistivity_times_mean_free_path_along_worst_axis_1e-16_ohm_m2": 11.8, "spin_polarisation_of_current_percent": 48}, "ground_state": {"method": "r²SCAN", "program": "dft", "energy_above_hull_meV_per_atom": 32, "magnetic_order": "ferromagnetic"}, "notes_on_the_results": {"notes": ["The plasma frequency is 4.40 eV in the ab plane and 3.78 along c, with a root mean square of 4.20.", "The resistivity times λ is 9.24 × 10⁻¹⁶ Ω m² in the ab plane and 11.8 along c, with a harmonic mean of 9.96.", "The mean plasma frequency is 3.62 eV for the majority spin and 2.14 eV for the minority spin, which add in squares. In these sums the two spins have 0.15 and 1.05 states per eV and atom, with root-mean-square velocities of 5.91 and 1.33 × 10⁵ m/s. With one relaxation time, the current's spin polarisation is 48%, in favour of the majority spin."]}, "run_times": {"this_property": ["r²SCAN single point with band energies, 42 runs (16 atoms, 1,280 k-points, spin-polarised): from 22 s (bands at 60 k-points) to 2.4 min (bands at 160 k-points) on 16 vCPUs, summing to 52 min.", "BoltzTraP2, band interpolation and Boltzmann transport, 5 runs (16 atoms): from 16 s (24 bands, 126 irreducible k-points) to 69 s (25 bands, 1,960 irreducible k-points) on 4 vCPUs (Intel Xeon), summing to 2.5 min.", "BoltzTraP2, band interpolation and Boltzmann transport (16 atoms, 25 bands, 5,130 irreducible k-points): 3.1 min on 32 vCPUs (AMD EPYC).", "Together these used 16 vCPU-hours."]}}